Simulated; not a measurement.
{"formula": "SrCaPtAl", "space_group": "R3m", "property": "electric field gradients and quadrupole couplings", "method": {"name": "r²SCAN+rVV10", "program": "dft", "known_error": "These runs use's own PAW data, which differ from the ground state's."}, "notes": ["The gradients are for atoms at rest. Vzz is the tensor's principal value of largest size. A coupling is the size of eQVzz/h, for the isotope's tabulated quadrupole moment Q (Stone, IAEA, INDC(NDS)-0833, 2021).", "Spin–orbit coupling is left out, which can move the gradients at and beside Pt. In our tests it moved some heavy elements' by next to nothing, and Bi's in Bi₂Se₃ by over half.", "We haven't compared a gradient at Pt with measurement, so the known error doesn't cover it."], "caution": "Some of these results are doubtful; see the notes after them.", "values": {"sites": {"Sr": {"Vzz_1e21_V_per_m2": -1.72, "asymmetry": 0.0, "isotope": "87Sr", "quadrupole_coupling_size_MHz": 12.7, "highest_NQR_line_MHz": 2.11}, "Ca": {"Vzz_1e21_V_per_m2": 0.44, "asymmetry": 0.0, "isotope": "43Ca", "quadrupole_coupling_size_MHz": 0.434, "highest_NQR_line_MHz": 0.093}, "Pt": {"Vzz_1e21_V_per_m2": 13.6, "asymmetry": 0.0, "Vzz_axis": "along c"}, "Al": {"Vzz_1e21_V_per_m2": 3.93, "asymmetry": 0.0, "isotope": "27Al", "quadrupole_coupling_size_MHz": 13.9, "highest_NQR_line_MHz": 4.18}}}, "structure": {"cell": {"a": 4.301, "c": 23.384}, "sites": [["Sr", "3a", 0, 0, 0], ["Ca", "3a", 0, 0, 0.1756], ["Pt", "3a", 0, 0, 0.4266], ["Al", "3a", 0, 0, 0.7603]], "relaxed_in": "r²SCAN+rVV10", "starting_structure": "a calculated one from the Alexandria database"}, "ground_state": {"method": "r²SCAN+rVV10", "program": "dft", "energy_above_hull_meV_per_atom": 76, "magnetic_order": "none"}, "notes_on_the_results": {"notes": ["By Löwdin's projections in the DFT code, Pt's d orbitals hold 9.11 electrons, and dxy + dx²−y² − (dxz + dyz)/2 − dz² is −0.08, with z along the axis of Vzz. These counts move charge from anions to cations, so they compare only between sites with like neighbours, and to about 0.03 electron. A positive imbalance makes Vzz more positive, but uneven p orbitals, which aren't counted, often outweigh it.", "The gradient at Pt is what is left of large parts that cancel.", "At Sr, Ca and Al, a coarser mesh of k-points may change the gradient by up to a quarter, or by 0.04 × 10²¹ V/m² where it is small."]}, "run_times": {"this_property": ["r²SCAN+rVV10 single point with electric field gradients (4 atoms, 8,788 k-points): 2.4 min on 4 vCPUs (Intel Xeon).", "r²SCAN+rVV10 single point with electric field gradients on a coarser k-mesh as a check (4 atoms, 4,000 k-points): 1.8 min on 4 vCPUs (Intel Xeon).", "r²SCAN+rVV10 single point (4 atoms, 2,048 k-points): 38 s on 4 vCPUs (AMD EPYC).", "Together these used 19 vCPU-minutes."]}}